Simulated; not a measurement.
{"material": "amorphous SiO₂/largely crystalline HfO₂ with an oxide layer of 75% Pb and 25% Th", "family": "dipole layers between amorphous silica and largely crystalline hafnia", "design": {"dopant": "Pb", "codopant": "Th", "share": 25}, "added_cations_1e14_per_cm2": {"Pb": 5.44, "Th": 1.81}, "method": "Learned potentials made this structure. NEP89 quenched the two films, and PET-MAD relaxed them, and then, with every mass set to 25 u, melted the middle of the stack at 5000 K, held it at 3200 K for 4.5 ps, cooled it to 1400 K in 9 ps and then to 100 K, and relaxed it. r²SCAN at 500 eV (PAW, Γ point, dipole correction) then relaxed it for up to 12 steps, towards 0.12 eV/Å. Atoms tagged 0 stayed where the potentials put them, and those tagged 2 moved as one body. The undoped stacks' and crystalline oxides' values were calculated beforehand in the DFT code, with the same PAW files. A threshold shift is the vacuum step of a blank, which is the same stack with a layer of HfO₂, less this stack's.", "check_against_measurements": "This method missed its check: for six elements, differences between mean shifts were 0.32 V off, where 0.25 was allowed and predicting no change gives 0.44. That supports a large change's direction, and not its size. The other quantities are unchecked. No measured shift was compared for Pb. No measured shift was compared for Th.", "limits": "There is no silicon channel, gate metal or fixed charge, and the layer was put at the interface by hand. The potentials have no explicit long-range electrostatics. PET-MAD's energies favour large dipoles more than r²SCAN's do, so it probably exaggerates differences between layers. The slab's free faces can set its gap. The melt's height is fixed by an assumed volume for each oxide, which the added thickness mostly repeats.", "note": "This is one small glass. Its step scatters from glass to glass by 0.6 to 1.2 V, depending on the layer, so only the mean of many is a prediction. A state's shares are as the DFT code divides it among the atoms, and another division would give other shares.", "zero_of_the_shifts": "The blank only adds HfO₂ to HfO₂, which should shift nothing, yet its vacuum step lies 0.26 ± 0.05 V from that of the stack with no layer, for an unknown cause. So the zero of these shifts is unsure by about that much, and those from the blank were mostly more negative than the measured ones.", "threshold_shift_of_all_cells_V": {"mean": -0.705, "standard_error": 0.078, "cells": 128, "mean_from_the_stack_with_no_layer": -0.44}, "r2SCAN": {"vacuum_step_hafnia_less_silica_eV": -0.843, "slab_gap_eV": 3.527, "highest_filled_state_shares": {"Si": 0.0, "O": 0.87, "Hf": 0.02, "Th": 0.01, "Pb": 0.1}, "lowest_empty_state_shares": {"Si": 0.03, "O": 0.43, "Hf": 0.02, "Th": 0.0, "Pb": 0.52}, "threshold_shift_V": -0.762, "largest_force_left_eV_per_angstrom": 0.316, "dopants": {"Pb": {"effective_coordination_number": 3.05, "oxygen_bond_angstrom": 2.312, "share_of_its_oxygens_on_Si": 0.56, "share_of_its_oxygens_on_Hf": 0.56}, "Th": {"effective_coordination_number": 6.03, "oxygen_bond_angstrom": 2.371, "share_of_its_oxygens_on_Si": 0.21, "share_of_its_oxygens_on_Hf": 0.93}}, "Si_O_Si_bridges": 40, "oxygens_on_one_Si": 16, "O_O_bonds": 0}, "structure_from_the_learned_potentials": {"cell_angstrom": [10.5, 10.5, 30.0], "elements": "Si Si O O Si O O Si O Si Si Si O O O O Si Si O O O O Si O O O O O Si O Si O O O O O Si O Si O Si O O O O O O O O O Si O Si Si Si Si O Si O O O O O Si Si O O O O O O Si O Hf O Hf O O O O O O O O O Hf O Hf Hf O O O O O O Hf Hf O Hf Hf O O O O O O Hf Hf O Hf Hf Hf O O Hf O Hf O O Hf O Hf O O Hf Hf O Hf O O O O O O Hf O O O O Hf O Hf O O O Th O Pb O O Pb Th O O O Pb O O Pb Pb O Pb", "tags": "011000010001101000101101010110100101011010111000000101110001111011010101222121111121211212211212111121122221112122212222222212112221112211221111111111111111111111", "positions_angstrom": [[4.136, 7.156, 6.462], [4.9, 9.543, 16.607], [8.008, 4.043, 11.443], [8.192, 3.64, 8.78], [0.783, 10.255, 6.114], [3.46, 0.611, 9.146], [5.888, 6.121, 8.68], [4.428, 6.551, 16.332], [10.328, 5.417, 8.059], [1.398, 2.364, 6.607], [1.23, 7.497, 6.033], [8.82, 4.666, 12.741], [9.573, 8.065, 12.541], [1.045, 3.868, 6.183], [2.611, 2.791, 10.218], [9.166, 0.664, 8.979], [3.33, 0.616, 7.538], [4.938, 7.411, 9.077], [7.703, 5.522, 13.468], [4.761, 0.127, 6.999], [9.46, 3.532, 13.699], [10.091, 5.524, 12.099], [5.347, 4.935, 7.658], [3.236, 1.126, 14.322], [4.253, 4.158, 8.568], [3.266, 0.674, 11.755], [7.31, 9.97, 7.215], [1.633, 6.233, 9.548], [10.427, 7.059, 11.65], [4.71, 5.647, 6.343], [8.337, 2.963, 10.265], [0.608, 2.029, 7.988], [0.932, 1.259, 5.478], [1.085, 0.656, 10.217], [3.703, 7.352, 8.021], [3.311, 5.079, 11.074], [5.804, 9.42, 7.283], [6.112, 8.205, 12.869], [2.816, 0.045, 13.198], [8.168, 1.87, 6.833], [0.009, 1.521, 9.392], [9.794, 10.191, 6.71], [0.733, 5.069, 15.66], [7.446, 1.686, 10.726], [2.865, 6.384, 16.798], [0.265, 6.257, 5.59], [1.03, 7.616, 7.662], [5.348, 8.243, 6.215], [2.071, 10.156, 7.132], [5.714, 8.797, 8.787], [7.937, 3.423, 7.207], [9.946, 2.664, 10.368], [8.584, 0.428, 7.457], [2.625, 1.183, 10.384], [3.879, 3.836, 10.156], [2.674, 6.521, 10.728], [6.418, 3.913, 7.03], [10.377, 4.962, 6.496], [2.784, 7.264, 5.605], [4.041, 7.416, 10.456], [1.251, 10.22, 13.251], [5.146, 3.225, 10.864], [1.536, 9.006, 19.432], [0.256, 6.779, 8.827], [4.92, 8.426, 13.916], [4.425, 7.066, 14.744], [2.973, 2.084, 6.909], [9.917, 7.369, 10.066], [0.846, 8.879, 5.263], [1.594, 7.164, 11.833], [8.918, 4.305, 6.252], [0.976, 7.556, 19.922], [3.603, 0.395, 24.673], [10.223, 7.393, 23.21], [6.089, 2.143, 22.91], [3.566, 5.556, 20.626], [6.087, 5.642, 22.917], [4.82, 7.365, 21.09], [7.365, 0.57, 20.608], [9.922, 3.776, 21.075], [9.597, 9.315, 18.909], [0.669, 6.425, 18.837], [0.838, 9.141, 22.917], [10.213, 4.218, 18.086], [0.835, 5.644, 22.923], [1.545, 4.839, 17.476], [7.325, 3.257, 16.981], [2.31, 2.144, 24.302], [5.805, 0.329, 19.32], [8.852, 3.892, 24.678], [8.812, 2.148, 22.714], [4.752, 5.72, 19.073], [9.951, 0.36, 21.08], [3.565, 2.15, 22.718], [7.603, 7.303, 20.663], [10.223, 3.893, 23.207], [3.555, 2.389, 20.458], [4.978, 2.257, 19.026], [2.385, 1.338, 16.169], [8.636, 2.206, 20.612], [6.088, 9.142, 22.914], [7.027, 9.134, 19.122], [4.695, 3.927, 21.171], [3.564, 9.141, 22.721], [3.601, 3.892, 24.676], [8.81, 5.642, 22.721], [2.309, 5.642, 24.306], [3.213, 9.349, 20.651], [5.288, 5.225, 16.564], [8.48, 9.191, 20.579], [2.309, 9.141, 24.305], [0.461, 0.314, 19.212], [8.852, 0.396, 24.668], [8.85, 7.393, 24.68], [7.558, 9.141, 24.302], [10.183, 7.59, 20.943], [10.226, 0.393, 23.201], [6.41, 3.892, 24.728], [3.56, 5.642, 22.72], [7.56, 2.144, 24.298], [3.6, 7.392, 24.675], [4.976, 0.394, 23.203], [6.413, 0.395, 24.728], [1.16, 3.891, 24.734], [6.143, 4.238, 18.16], [7.558, 5.642, 24.305], [7.495, 3.666, 19.818], [10.088, 0.066, 14.34], [1.163, 0.394, 24.728], [1.16, 7.395, 24.737], [6.41, 7.393, 24.73], [0.661, 1.794, 15.02], [4.616, 0.449, 21.063], [2.25, 0.76, 20.21], [4.972, 3.892, 23.202], [8.812, 9.139, 22.72], [5.917, 0.068, 17.316], [8.624, 0.181, 13.078], [0.838, 2.145, 22.914], [4.973, 7.391, 23.204], [4.526, 9.177, 19.246], [5.974, 7.401, 19.4], [7.245, 5.95, 18.482], [9.42, 1.681, 18.864], [5.47, 9.43, 15.08], [9.384, 2.64, 16.674], [3.57, 9.095, 13.319], [1.416, 7.37, 14.897], [10.294, 8.858, 15.396], [2.498, 4.033, 19.762], [1.166, 3.708, 13.819], [9.014, 5.495, 19.942], [5.099, 7.901, 17.121], [2.503, 3.176, 16.881], [8.833, 0.643, 15.92], [7.892, 7.534, 14.112], [2.309, 7.227, 20.798], [0.903, 0.845, 17.387], [8.394, 9.19, 16.927], [7.948, 9.811, 11.269], [3.396, 10.113, 16.679], [6.258, 2.504, 12.505]]}, "structure_after_r2SCAN": {"cell_angstrom": [10.5, 10.5, 30.0], "elements": "Si Si O O Si O O Si O Si Si Si O O O O Si Si O O O O Si O O O O O Si O Si O O O O O Si O Si O Si O O O O O O O O O Si O Si Si Si Si O Si O O O O O Si Si O O O O O O Si O Hf O Hf O O O O O O O O O Hf O Hf Hf O O O O O O Hf Hf O Hf Hf O O O O O O Hf Hf O Hf Hf Hf O O Hf O Hf O O Hf O Hf O O Hf Hf O Hf O O O O O O Hf O O O O Hf O Hf O O O Th O Pb O O Pb Th O O O Pb O O Pb Pb O Pb", "tags": "011000010001101000101101010110100101011010111000000101110001111011010101222121111121211212211212111121122221112122212222222212112221112211221111111111111111111111", "positions_angstrom": [[4.136, 7.156, 6.462], [5.291, 10.358, 16.618], [8.083, 4.047, 11.508], [8.192, 3.64, 8.78], [0.783, 10.255, 6.114], [3.46, 0.611, 9.146], [5.888, 6.121, 8.68], [4.794, 7.346, 16.376], [10.328, 5.417, 8.059], [1.398, 2.364, 6.607], [1.23, 7.497, 6.033], [8.856, 4.933, 12.664], [9.868, 8.177, 12.682], [1.045, 3.868, 6.183], [2.543, 2.868, 10.061], [9.166, 0.664, 8.979], [3.33, 0.616, 7.538], [4.938, 7.411, 9.077], [7.734, 5.965, 13.11], [4.761, 0.127, 6.999], [9.57, 4.151, 13.897], [10.133, 5.644, 11.872], [5.347, 4.935, 7.658], [3.751, 1.861, 14.175], [4.253, 4.158, 8.568], [3.169, 0.994, 11.756], [7.31, 9.97, 7.215], [1.632, 6.232, 9.562], [10.532, 7.199, 11.614], [4.71, 5.647, 6.343], [8.351, 2.989, 10.286], [0.608, 2.029, 7.988], [0.932, 1.259, 5.478], [1.077, 0.662, 10.19], [3.703, 7.352, 8.021], [3.327, 5.099, 11.066], [5.804, 9.42, 7.283], [6.822, 8.791, 13.128], [3.284, 0.58, 13.31], [8.168, 1.87, 6.833], [-0.008, 1.53, 9.382], [9.794, 10.191, 6.71], [1.011, 5.57, 15.669], [7.43, 1.747, 10.741], [3.226, 7.122, 16.76], [0.265, 6.257, 5.59], [1.03, 7.616, 7.662], [5.348, 8.243, 6.215], [2.071, 10.156, 7.132], [5.714, 8.797, 8.787], [7.937, 3.423, 7.207], [9.955, 2.682, 10.356], [8.584, 0.428, 7.457], [2.586, 1.276, 10.32], [3.851, 3.85, 10.134], [2.707, 6.542, 10.707], [6.418, 3.913, 7.03], [10.377, 4.962, 6.496], [2.784, 7.264, 5.605], [4.075, 7.428, 10.459], [1.882, 10.5, 13.904], [5.082, 3.203, 10.876], [1.935, 9.933, 19.348], [0.256, 6.779, 8.827], [5.522, 9.133, 14.011], [4.875, 7.841, 14.793], [2.973, 2.084, 6.909], [9.997, 7.533, 10.044], [0.846, 8.879, 5.263], [1.699, 7.26, 11.813], [8.918, 4.305, 6.252], [1.404, 8.488, 19.86], [4.018, 1.37, 24.593], [10.638, 8.368, 23.129], [6.504, 3.118, 22.829], [3.966, 6.524, 20.545], [6.502, 6.617, 22.836], [5.237, 8.306, 21.012], [7.808, 1.56, 20.506], [10.37, 4.734, 20.999], [9.955, 10.257, 18.801], [1.119, 7.324, 18.806], [1.253, 10.116, 22.837], [10.574, 5.142, 18.069], [1.25, 6.618, 22.843], [1.947, 5.606, 17.493], [7.765, 4.207, 16.943], [2.725, 3.119, 24.221], [6.206, 1.289, 19.281], [9.266, 4.867, 24.598], [9.227, 3.123, 22.634], [5.175, 6.645, 19.017], [10.394, 1.311, 20.974], [3.98, 3.125, 22.637], [8.043, 8.26, 20.586], [10.638, 4.868, 23.126], [3.959, 3.351, 20.372], [5.418, 3.24, 18.965], [2.778, 2.098, 16.041], [9.143, 3.14, 20.512], [6.503, 10.117, 22.834], [7.388, 10.092, 19.107], [5.072, 4.896, 21.09], [3.978, 10.116, 22.641], [4.016, 4.867, 24.596], [9.224, 6.617, 22.641], [2.724, 6.616, 24.226], [3.598, 10.323, 20.568], [5.687, 6.035, 16.558], [8.892, 10.158, 20.509], [2.724, 10.116, 24.224], [0.866, 1.219, 19.042], [9.266, 1.37, 24.588], [9.265, 8.368, 24.599], [7.973, 10.116, 24.222], [10.607, 8.552, 20.864], [10.641, 1.368, 23.121], [6.825, 4.866, 24.647], [3.975, 6.617, 22.639], [7.975, 3.119, 24.218], [4.015, 8.367, 24.594], [5.391, 1.368, 23.123], [6.828, 1.37, 24.647], [1.575, 4.866, 24.653], [6.562, 5.107, 18.176], [7.973, 6.616, 24.224], [7.944, 4.582, 19.778], [10.475, 0.783, 14.46], [1.578, 1.369, 24.647], [1.575, 8.37, 24.657], [6.825, 8.368, 24.65], [1.115, 2.542, 14.844], [5.011, 1.434, 20.984], [2.66, 1.729, 20.042], [5.387, 4.867, 23.122], [9.227, 10.114, 22.639], [6.249, 0.97, 17.281], [9.307, 0.712, 12.957], [1.253, 3.12, 22.834], [5.388, 8.366, 23.123], [4.894, 10.15, 19.173], [6.406, 8.314, 19.352], [7.661, 6.862, 18.44], [9.939, 2.651, 18.731], [5.995, 10.192, 15.145], [9.789, 3.616, 16.515], [4.335, 9.838, 13.184], [1.61, 8.24, 14.735], [10.415, 9.489, 15.38], [2.912, 4.995, 19.622], [1.386, 4.485, 13.72], [9.442, 6.439, 19.857], [5.453, 8.721, 17.159], [2.83, 3.863, 16.924], [9.228, 1.505, 15.887], [8.258, 7.577, 14.404], [2.728, 8.201, 20.757], [1.305, 1.448, 17.153], [8.636, 10.059, 16.883], [8.294, 9.964, 11.521], [3.78, 10.867, 16.537], [6.251, 2.599, 12.525]]}, "run_times": ["melt and quench of 2 cells with the learned potential PET-MAD, 64 runs (162 atoms): 2,107 to 6,017 s each on 4 vCPUs (AMD EPYC, Intel Xeon).", "r²SCAN relaxation, 128 runs (162 atoms): 150 to 1,161 s each on 16 vCPUs (AMD EPYC, Intel Xeon).", "HSE06 single point, 4 runs (162 atoms): 513 to 1,019 s each on 16 vCPUs (AMD EPYC, Intel Xeon)."]}